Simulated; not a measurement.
{"formula": "Ni3PdPt12", "space_group": "P4/mmm", "property": "electric field gradients and quadrupole couplings", "method": {"name": "r²SCAN", "program": "our DFT code", "known_error": "In our tests on 74 crystals, none a known magnet or with a U, 83 quadrupole couplings lay typically 10% from the measured ones, but small ones can be far off, and in four salts with nearly degenerate d orbitals Fe's Mössbauer splittings were mostly 1.6 to 3 times too large."}, "notes": ["The gradients are for atoms at rest. Vzz is the tensor's principal value of largest size. A coupling is the size of eQVzz/h, for the isotope's tabulated quadrupole moment Q (Stone, IAEA, INDC(NDS)-0833, 2021). A site's number counts its element's sites in the structure's order. The gradients are calculated with harder PAW data than usual, which can change the gradients at elements other than Pt by about a tenth.", "Spin–orbit coupling is left out, which can move the gradients at and beside Pt. In our tests it moved some heavy elements' by next to nothing, and Bi's in Bi₂Se₃ by over half.", "The gradients are those of the magnetic state, whose order, uneven filling of the orbitals or slight distortion can give a site a gradient or an asymmetry that the structure's symmetry forbids. Where it makes a site's atoms differ, the largest is given. An NQR line leaves out the hyperfine field of that order, which would split it.", "The remaining notes are on the crystal's structure and ground state.", "r²SCAN can give a metal moments that are too large, or that the real one lacks, and can choose the wrong order."], "caution": "Some of these results are doubtful; see the notes after them.", "structure": {"cell": {"a": 3.871, "c": 15.498}, "sites": [["Ni", "1a", 0, 0, 0], ["Ni", "2g", 0, 0, 0.2472], ["Pd", "1b", 0, 0, 0.5], ["Pt", "1c", 0.5, 0.5, 0], ["Pt", "1d", 0.5, 0.5, 0.5], ["Pt", "2h", 0.5, 0.5, 0.2468], ["Pt", "4i", 0, 0.5, 0.124], ["Pt", "4i", 0, 0.5, 0.3693]], "relaxed_in": "r²SCAN", "starting_structure": "a calculated one from the Alexandria database"}, "values": {"sites": {"Ni1": {"Vzz_1e21_V_per_m2": -2.85, "asymmetry": 0.0, "isotope": "61Ni", "quadrupole_coupling_size_MHz": 11.2, "highest_NQR_line_MHz": 5.58}, "Ni2": {"Vzz_1e21_V_per_m2": 4.78, "asymmetry": 0.0, "isotope": "61Ni", "quadrupole_coupling_size_MHz": 18.7, "highest_NQR_line_MHz": 9.37}, "Pd": {"Vzz_1e21_V_per_m2": -2.71, "asymmetry": 0.0, "isotope": "105Pd", "quadrupole_coupling_size_MHz": 43.2, "highest_NQR_line_MHz": 13.0}}}, "ground_state": {"method": "r²SCAN", "program": "our DFT code", "energy_above_hull_meV_per_atom": 10, "magnetic_order": "antiferromagnetic", "kind_of_order_is_decided_in_this_method": false}, "notes_on_the_results": {"notes": ["At Pt5, a coarser mesh of k-points changes the gradient by 17%.", "By Löwdin's projections, Pt1's d orbitals hold 8.96 electrons, and dxy + dx²−y² − (dxz + dyz)/2 − dz² is +0.09, with z along the axis of Vzz; Pt3's d orbitals hold 8.94 electrons, and dxy + dx²−y² − (dxz + dyz)/2 − dz² is +0.11, with z along the axis of Vzz; Pt4's d orbitals hold 8.96 electrons, and dxy + dx²−y² − (dxz + dyz)/2 − dz² is +0.10, with z along the axis of Vzz. These counts move charge from anions to cations, so they compare only between sites with like neighbours, and to about 0.03 electron. A positive imbalance makes Vzz more positive, but uneven p orbitals, which aren't counted, often outweigh it.", "The gradient at Pd, Pt1, Pt2, Pt3, Pt4 and Pt5 is what is left of large parts that cancel. In our repeats of gradients over 0.3 × 10²¹ V/m² that passed our other checks, our DFT code's and VASP's sizes differed by over a quarter at 3 of 36 sites of Pd and 12 of 55 of Pt.", "The gradient at Ni1 and Ni2 is less sure than the known error says. In our repeats of gradients over 0.3 × 10²¹ V/m² that passed our other checks, our DFT code's and VASP's sizes differed by over a quarter at 17 of 48 sites of Ni and 12 of 44 of Ir, against 4% of all others.", "At Ni1, Ni2 and Pd, a coarser mesh of k-points may change the gradient by up to a quarter, or by 0.04 × 10²¹ V/m² where it is small.", "The remaining notes are on the crystal's structure and ground state.", "The magnetic order is undecided, since the lowest states are too close to rank with confidence."]}, "run_times": {"this_property": ["Our DFT code, r²SCAN single point with electric field gradients, 2 runs (32 atoms, spin-polarised, 800 eV cutoff): 3.2 min (128 k-points) and 4.5 min (256 k-points) on 16 vCPUs (Intel Xeon).", "Our DFT code, r²SCAN single point (32 atoms, 576 k-points, spin-polarised): 3.9 min on 16 vCPUs (Intel Xeon).", "Together these used 3.1 vCPU-hours."]}}